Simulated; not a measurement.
{"property": "migration barrier, by several methods", "host": "In2O3", "host_structure": "bixbyite", "defect": "interstitial Br", "charge": -1, "unpaired_electrons": 0, "definition": "The highest point of the lowest path that was found on which the guest can travel without end in at least one direction, counted from the defect's lowest form (a form is a relaxed local minimum), at a fixed charge and spin. As for diffusion in equilibrium, the path needn't pass through that form, though a guest that starts there has to get out of it first. The guest may take a host atom's site while that atom stays beside it (within 3.3 Å for the lowest form, unless the path has a lower one, and about 4.7 Å on the way, or 0.3 Å more in the larger cell). It leaves out the energy to form the defect, and any trapping at others. That path is r²SCAN's, for travel in all three dimensions. A rough first look in r²SCAN tried the charges +1 and −1. This one was taken as the usual ion. It needn't be the stable one at a given Fermi level.", "in_every_method": "The structures are r²SCAN's, in fixed supercells on the host's r²SCAN lattice, and the other methods' values are at those. A method shares the doubts of those that it builds on. There is no zero-point, thermal or spin–orbit term, and the two functionals have no added dispersion term. The values are for supercells with no spin polarisation, and a state with opposite moments on two parts of the defect can be lower. A charged cell has a uniform background, and no correction, which would nearly cancel in a barrier.", "check_against_measurements": "The only measured barriers of interstitials in oxides were of H, Li and He in TiO₂, SnO₂ and In₂O₃. The methods agreed far better with each other than with those. The search can miss a lower form or path, which no later method would mend, and a measured barrier can include trapping or be along a harder direction.", "methods": [{"method": "r²SCAN", "program": "dft", "how": "Plane-wave PAW DFT, on the host's r²SCAN lattice, with the supercell fixed and all atoms free. Forms were relaxed from many starts and joined by climbing-image elastic bands, in r²SCAN at 420 eV, in 80 sites with one mean-value k-point. The search then went on from its low forms and hops in 320 sites with one mean-value k-point. In all it took 135 relaxations and 71 bands in r²SCAN. r²SCAN's barrier is from single points on the deciding structures, at 520 eV with 2×2×2 k-points. Those runs were made earlier, and aren't among the times below.", "known_error": "It missed 5 measured barriers in oxides by 0.42 eV on average (at worst 1.16 too low).", "doubts": ["Some of these results are doubtful; see the notes after them."], "barrier_eV": 1.73, "notes_on_the_results": {"doubts": ["In r²SCAN a form with the displaced host atom further from the guest, or the host further rearranged, lies up to 0.3 eV below the lowest compact form. It isn't the zero here, so the barrier may be too low by that much, or the defect may break up before it travels."]}}, {"method": "HSE06", "program": "dft", "how": "r²SCAN's value, plus the change from r²SCAN to HSE06 in self-consistent single points, in 80 sites at 520 eV with one mean-value k-point.", "known_error": "It missed 5 measured barriers in oxides by 0.44 eV on average (at worst 1.17 too low).", "barrier_eV": 1.89}, {"method": "RPA+ on r²SCAN's orbitals", "program": "dft", "how": "r²SCAN's value, plus the change from r²SCAN to exact exchange with random-phase correlation and a local short-range correction, evaluated once on r²SCAN's orbitals. That is for the whole cell of 80 sites at 500 eV, without the cores' correlation, at the one k-point (½, ½, 0).", "known_error": "It missed 5 measured barriers in oxides by 0.47 eV on average (at worst 1.16 too low). Another k-point moved its change by up to 0.24 eV in a test with a small gap, and by 0.03 or less in four others.", "barrier_eV": 1.79, "each_run_with_its_scf": ["22.9 minutes on 32 vCPUs, with 23 GiB", "18.6 minutes on 32 vCPUs, with 23 GiB"]}, {"method": "RPA+ on HSE06's orbitals", "program": "dft", "how": "HSE06's value, plus the change from HSE06 to exact exchange with random-phase correlation and a local short-range correction, evaluated once on HSE06's orbitals. That is for the whole cell of 80 sites at 500 eV, without the cores' correlation, at the one k-point (½, ½, 0).", "known_error": "It missed 5 measured barriers in oxides by 0.47 eV on average (at worst 1.16 too low). Other k-points moved its change by up to 0.05 eV in five hops in Si and Ge.", "barrier_eV": 1.84, "each_run_with_its_scf": ["20.3 minutes on 32 vCPUs, with 28 GiB", "23.6 minutes on 32 vCPUs, with 28 GiB"]}, {"method": "CCSD(T) embedded in RPA+", "program": "dft", "how": "The value in RPA+ on HSE06's orbitals, plus the change when coupled cluster with singles, doubles and perturbative triples replaces it for a region around the defect, in the same cell and at the same k-point. It keeps about 8 to 11 virtual natural orbitals for each occupied one, with an MP2 correction for more. The rest of the crystal stays in RPA+.", "known_error": "It missed 5 measured barriers in oxides by 0.46 eV on average (at worst 1.13 too low). A larger region or more virtual orbitals moved it by up to 0.03 eV in five simple closed-shell hops.", "why_null": "It wasn't run, since a region of whole shells, with all the nearest neighbours of the atoms that change, would have over about 48 occupied orbitals, the limit that was set for these machines' memory.", "barrier_eV": null}], "structures": {"about": "r²SCAN's places in the smaller cell, in Å, of the atoms near the change, at the minimum and then at the saddle, where like atoms are paired by nearness. The saddle needn't lie beside the minimum, so the arrows needn't show a single hop, and an atom's periodic image may be nearer to the guest than the place that is shown.", "unit_cell_ang": [[10.157, 0.0, 0.0], [0.0, 10.157, 0.0], [0.0, 0.0, 10.157]], "supercell_ang": [[0.0, 10.157, 0.0], [10.157, 0.0, 0.0], [0.0, 0.0, -10.157]], "atoms": ["Br 0.00 0.00 0.00 → -1.51 1.23 0.69", "O 0.27 -2.27 1.36 → 0.58 -1.76 0.89", "O 0.38 2.89 0.50 → 1.09 1.44 -0.04", "O -2.27 1.37 0.26 → -0.27 3.70 -0.17", "In 1.90 -3.33 1.88 → 1.92 -3.19 1.85", "In -3.33 1.88 1.89 → -3.46 1.88 2.10", "In 1.79 1.79 1.78 → 1.94 1.74 1.76", "In -0.88 2.12 -1.06 → -0.41 1.96 -1.43", "In -1.05 -0.89 2.12 → -0.92 -0.89 2.05", "In -0.35 4.39 1.86 → -0.38 4.45 1.76", "In -0.66 -3.22 -0.27 → -0.60 -3.23 -0.34", "In -3.21 -0.27 -0.66 → -3.23 -0.39 -0.73", "In 1.86 4.03 -0.70 → 1.76 4.03 -0.72", "In 2.12 -1.06 -0.89 → 1.81 -0.78 -0.66", "O 2.90 0.50 0.37 → 3.25 0.38 0.35", "O 1.37 0.27 -2.28 → 1.04 0.38 -2.24", "O 0.92 5.53 0.42 → 1.03 5.73 0.46", "O -4.63 0.42 0.91 → -4.38 0.40 0.92", "O 0.48 3.25 -2.28 → 0.65 3.31 -2.63", "O -2.38 3.35 -1.94 → -2.30 3.22 -1.95", "O -1.92 5.50 0.91 → -1.91 5.65 0.91", "O -1.82 0.54 -2.34 → -1.82 0.44 -2.26", "O -2.34 -1.82 0.53 → -2.20 -1.81 0.46", "O -4.31 3.29 0.41 → -4.20 3.22 0.46", "O 0.89 3.14 3.25 → 0.87 3.18 3.06", "O 0.42 -4.31 3.28 → 0.42 -4.19 3.18", "O 0.54 -2.34 -1.82 → 0.43 -2.22 -1.88", "O 3.14 3.25 0.88 → 3.16 3.31 0.82", "O 3.25 -2.28 0.47 → 3.33 -2.28 0.53", "O -2.28 0.48 3.24 → -2.26 0.48 3.36", "O 0.51 0.37 2.89 → 0.56 0.36 2.85", "O -1.93 -2.39 3.35 → -1.83 -2.33 3.26", "O -1.91 3.28 2.84 → -1.95 3.34 2.85", "In -3.25 4.78 -0.66 → -3.12 4.70 -0.67", "O 2.84 -1.91 3.28 → 2.89 -1.89 3.29", "O -1.77 6.01 -1.84 → -1.78 5.99 -1.88", "O 3.29 2.84 -1.92 → 3.32 2.82 -1.97", "O -4.65 0.91 -1.93 → -4.60 0.87 -1.90", "In -1.05 4.44 -3.25 → -1.04 4.43 -3.26"]}, "run_times": ["r²SCAN single point, in the DFT code, 2 runs (81 atoms): 8 s each on 16 vCPUs (AMD EPYC).", "HSE06 single point, in the DFT code, 2 runs (81 atoms): 42 to 46 s each on 16 vCPUs (AMD EPYC).", "RPA+ single point on r²SCAN's orbitals, in the DFT code, 2 runs (81 atoms): 1,116 to 1,372 s each on 32 vCPUs (AMD EPYC).", "RPA+ single point on HSE06's orbitals, in the DFT code, 2 runs (81 atoms): 1,220 to 1,417 s each on 32 vCPUs (AMD EPYC)."]}